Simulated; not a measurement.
{"material": "amorphous SiO₂/largely crystalline HfO₂ with an oxide layer of 50% Nb and 50% Ti", "family": "dipole layers between amorphous silica and largely crystalline hafnia", "design": {"dopant": "Nb", "codopant": "Ti", "share": 50}, "added_cations_1e14_per_cm2": {"Nb": 3.63, "Ti": 3.63}, "method": "Learned potentials made this structure. NEP89 quenched the two films, and PET-MAD relaxed them, and then, with every mass set to 25 u, melted the middle of the stack at 5000 K, held it at 3200 K for 4.5 ps, cooled it to 1400 K in 9 ps and then to 100 K, and relaxed it. r²SCAN at 500 eV (PAW, Γ point, dipole correction) then relaxed it for up to 12 steps, towards 0.12 eV/Å. Atoms tagged 0 stayed where the potentials put them, and those tagged 2 moved as one body. The undoped stacks' and crystalline oxides' values were calculated beforehand in the DFT code, with the same PAW files. A threshold shift is the vacuum step of a blank, which is the same stack with a layer of HfO₂, less this stack's.", "check_against_measurements": "This method missed its check: for six elements, differences between mean shifts were 0.32 V off, where 0.25 was allowed and predicting no change gives 0.44. That supports a large change's direction, and not its size. The other quantities are unchecked. No measured shift was compared for Nb. Measured with Ti alone, in other stacks: about +0.25 V for 1 nm of its oxide (Maeng et al., Applied Physics Letters 96, 082905, 2010).", "limits": "There is no silicon channel, gate metal or fixed charge, and the layer was put at the interface by hand. The potentials have no explicit long-range electrostatics. PET-MAD's energies favour large dipoles more than r²SCAN's do, so it probably exaggerates differences between layers. The slab's free faces can set its gap. The melt's height is fixed by an assumed volume for each oxide, which the added thickness mostly repeats.", "note": "This is one small glass. Its step scatters from glass to glass by 0.6 to 1.2 V, depending on the layer, so only the mean of many is a prediction. A state's shares are as the DFT code divides it among the atoms, and another division would give other shares.", "zero_of_the_shifts": "The blank only adds HfO₂ to HfO₂, which should shift nothing, yet its vacuum step lies 0.26 ± 0.05 V from that of the stack with no layer, for an unknown cause. So the zero of these shifts is unsure by about that much, and those from the blank were mostly more negative than the measured ones. This layer's mean shift is negative from the blank and positive from the stack with no layer, so the calculation doesn't show which way it moves a threshold.", "threshold_shift_of_all_cells_V": {"mean": -0.101, "standard_error": 0.06, "cells": 127, "mean_from_the_stack_with_no_layer": 0.162}, "r2SCAN": {"vacuum_step_hafnia_less_silica_eV": -2.161, "slab_gap_eV": 2.698, "highest_filled_state_shares": {"O": 0.95, "Si": 0.04, "Hf": 0.0, "Ti": 0.0, "Nb": 0.0}, "lowest_empty_state_shares": {"O": 0.22, "Si": 0.0, "Hf": 0.02, "Ti": 0.57, "Nb": 0.19}, "threshold_shift_V": 0.602, "largest_force_left_eV_per_angstrom": 0.065, "dopants": {"Nb": {"effective_coordination_number": 4.72, "oxygen_bond_angstrom": 1.921, "share_of_its_oxygens_on_Si": 0.35, "share_of_its_oxygens_on_Hf": 0.45}, "Ti": {"effective_coordination_number": 4.18, "oxygen_bond_angstrom": 1.852, "share_of_its_oxygens_on_Si": 0.29, "share_of_its_oxygens_on_Hf": 0.29}}, "Si_O_Si_bridges": 41, "oxygens_on_one_Si": 14, "O_O_bonds": 0}, "structure_from_the_learned_potentials": {"cell_angstrom": [10.5, 10.5, 29.0], "elements": "O O Si O O O O Si Si O O Si O O O Si O O Si Si Si O O Si O O O Si O O Si Si O O O O O Si Si O O O Si Si O O Si O O Si O O O O O O O O O Si O Si Si O O O O Si Si O O Si O Hf O Hf O Hf Hf O O Hf Hf O O O O Hf O O O O O O O Hf O Hf O Hf O Hf O O Hf O O Hf O O O Hf O Hf O O O O O Hf O O O Hf O O O O Hf Hf O Hf Hf Hf O O O Hf O O O O O Hf O O O O O O Ti Ti O Nb O O O O Nb Ti Nb O O O Ti O O O O Nb", "tags": "01110100010100111001001000001100110001001010111011101010000110101111011111221112112122221122211211111212211122222222111112111212122112122221122211111111111111111111111111", "positions_angstrom": [[2.293, 9.936, 7.014], [7.022, 0.153, 10.358], [4.788, 7.504, 11.955], [0.856, 5.944, 12.375], [10.026, 10.475, 7.219], [0.715, 10.08, 17.731], [7.614, 9.796, 5.91], [3.198, 8.731, 6.42], [0.568, 2.601, 8.487], [4.468, 1.289, 12.135], [9.346, 1.275, 5.122], [3.892, 10.472, 11.329], [1.461, 1.271, 8.495], [9.196, 4.045, 5.254], [5.617, 3.862, 12.075], [6.515, 6.776, 9.586], [8.353, 7.966, 12.586], [6.15, 9.936, 8.066], [1.002, 10.329, 7.913], [7.054, 4.377, 11.52], [3.392, 6.002, 7.296], [3.493, 7.612, 7.572], [6.019, 7.03, 12.905], [0.441, 7.893, 5.619], [5.853, 1.203, 6.104], [0.282, 7.858, 7.261], [1.754, 5.787, 7.362], [6.083, 5.442, 6.561], [7.484, 8.021, 9.99], [4.427, 0.217, 9.821], [0.398, 6.431, 8.071], [9.341, 2.633, 6.043], [3.576, 6.748, 12.78], [3.691, 3.149, 10.443], [2.081, 8.043, 5.347], [0.166, 2.857, 6.945], [4.703, 9.292, 5.938], [2.955, 4.262, 9.537], [6.062, 10.117, 6.449], [10.09, 9.16, 5.038], [4.41, 7.925, 16.178], [6.029, 2.026, 8.565], [4.353, 9.527, 16.332], [9.2, 10.286, 5.814], [0.967, 9.399, 9.212], [1.512, 3.75, 9.066], [1.15, 9.33, 10.8], [9.614, 5.577, 7.476], [9.189, 0.851, 11.498], [4.315, 2.9, 11.908], [9.778, 2.463, 9.444], [6.267, 6.156, 8.004], [2.64, 5.532, 10.474], [4.55, 5.86, 6.094], [2.25, 10.423, 11.356], [10.116, 6.56, 5.107], [7.469, 5.895, 5.788], [5.995, 3.833, 6.565], [8.076, 2.392, 7.023], [5.923, 0.51, 9.242], [7.257, 10.34, 13.039], [9.087, 5.544, 5.899], [9.23, 2.354, 10.963], [3.85, 4.76, 8.266], [4.656, 7.246, 18.842], [1.916, 7.931, 11.107], [7.03, 5.403, 10.313], [1.378, 6.427, 10.896], [6.465, 2.39, 7.047], [7.75, 3.02, 11.05], [0.314, 6.436, 9.668], [7.562, 6.784, 13.321], [6.582, 4.334, 20.237], [8.897, 6.255, 16.562], [4.606, 0.515, 21.952], [8.098, 1.777, 23.531], [10.155, 8.018, 16.608], [0.839, 5.328, 19.257], [0.753, 1.499, 18.501], [6.344, 2.928, 23.96], [3.171, 5.385, 17.617], [6.476, 8.447, 18.624], [9.844, 4.363, 22.429], [0.252, 5.452, 17.318], [4.605, 5.765, 21.947], [9.851, 0.487, 23.906], [1.094, 0.52, 21.948], [4.6, 7.025, 23.529], [10.151, 9.169, 11.361], [1.513, 7.302, 19.344], [9.854, 8.178, 23.958], [8.101, 8.493, 22.145], [4.603, 8.492, 22.14], [5.316, 4.039, 17.493], [10.098, 3.363, 11.925], [4.599, 1.777, 23.531], [8.282, 9.374, 18.403], [3.373, 7.169, 20.21], [7.998, 4.597, 18.009], [3.441, 3.526, 18.47], [6.28, 10.049, 20.173], [1.096, 1.778, 23.53], [9.388, 6.793, 18.796], [1.095, 3.244, 22.139], [1.097, 7.028, 23.525], [4.982, 2.37, 19.356], [5.373, 10.213, 15.297], [0.949, 3.979, 16.131], [6.354, 0.487, 23.903], [4.598, 3.239, 22.137], [2.847, 5.735, 23.891], [9.851, 9.615, 22.432], [8.094, 5.771, 21.948], [2.846, 4.358, 22.426], [8.095, 3.244, 22.141], [1.089, 5.768, 21.945], [9.811, 1.643, 19.721], [2.805, 4.864, 20.119], [2.17, 5.047, 14.88], [4.86, 6.166, 16.91], [3.189, 9.276, 20.284], [2.848, 8.175, 23.957], [1.34, 3.497, 18.349], [8.282, 0.375, 19.827], [6.877, 6.877, 17.38], [6.349, 5.735, 23.904], [9.845, 9.568, 20.344], [6.348, 8.177, 23.962], [4.345, 0.397, 19.704], [6.354, 9.61, 22.434], [8.106, 0.52, 21.95], [10.313, 8.547, 18.734], [8.039, 5.773, 19.869], [6.347, 4.362, 22.431], [10.327, 2.158, 16.787], [9.846, 2.929, 23.958], [2.848, 0.486, 23.899], [8.1, 7.025, 23.533], [2.847, 2.927, 23.956], [4.869, 9.897, 17.905], [7.424, 1.673, 18.512], [1.1, 8.495, 22.135], [9.844, 5.736, 23.901], [2.851, 9.611, 22.432], [5.074, 7.066, 10.404], [4.935, 5.165, 15.151], [8.402, 2.507, 14.079], [1.52, 7.919, 14.582], [7.904, 5.161, 12.779], [2.789, 9.941, 16.1], [9.522, 3.82, 13.585], [6.667, 0.736, 14.477], [0.36, 2.825, 14.462], [4.129, 3.531, 14.915], [0.126, 10.458, 14.816], [4.514, 9.119, 11.993], [3.393, 3.369, 13.177], [9.736, 4.939, 15.185], [6.668, 3.331, 18.616], [2.08, 6.396, 13.677], [1.013, 9.218, 15.797], [2.966, 2.967, 16.378], [8.025, 0.628, 15.679], [7.893, 6.754, 14.898], [9.585, 1.478, 15.215], [5.515, 2.345, 14.77], [9.789, 4.674, 20.306], [2.71, 1.452, 19.062], [6.931, 7.366, 20.142], [8.233, 9.574, 11.442]]}, "structure_after_r2SCAN": {"cell_angstrom": [10.5, 10.5, 29.0], "elements": "O O Si O O O O Si Si O O Si O O O Si O O Si Si Si O O Si O O O Si O O Si Si O O O O O Si Si O O O Si Si O O Si O O Si O O O O O O O O O Si O Si Si O O O O Si Si O O Si O Hf O Hf O Hf Hf O O Hf Hf O O O O Hf O O O O O O O Hf O Hf O Hf O Hf O O Hf O O Hf O O O Hf O Hf O O O O O Hf O O O Hf O O O O Hf Hf O Hf Hf Hf O O O Hf O O O O O Hf O O O O O O Ti Ti O Nb O O O O Nb Ti Nb O O O Ti O O O O Nb", "tags": "01110100010100111001001000001100110001001010111011101010000110101111011111221112112122221122211211111212211122222222111112111212122112122221122211111111111111111111111111", "positions_angstrom": [[2.293, 9.936, 7.014], [7.032, 0.14, 10.343], [4.808, 7.498, 11.911], [0.869, 5.92, 12.339], [10.026, 10.475, 7.219], [0.777, 10.022, 17.588], [7.614, 9.796, 5.91], [3.198, 8.731, 6.42], [0.568, 2.601, 8.487], [4.507, 1.265, 12.106], [9.346, 1.275, 5.122], [3.905, 10.455, 11.308], [1.461, 1.271, 8.495], [9.196, 4.045, 5.254], [5.614, 3.85, 12.022], [6.534, 6.78, 9.558], [8.393, 7.913, 12.506], [6.15, 9.936, 8.066], [1.002, 10.329, 7.913], [7.052, 4.359, 11.467], [3.392, 6.002, 7.296], [3.493, 7.612, 7.572], [6.038, 7.03, 12.856], [0.441, 7.893, 5.619], [5.853, 1.203, 6.104], [0.282, 7.858, 7.261], [1.754, 5.787, 7.362], [6.083, 5.442, 6.561], [7.516, 8.025, 9.954], [4.432, 0.203, 9.803], [0.398, 6.431, 8.071], [9.341, 2.633, 6.043], [3.608, 6.694, 12.705], [3.689, 3.116, 10.404], [2.081, 8.043, 5.347], [0.166, 2.857, 6.945], [4.703, 9.292, 5.938], [2.951, 4.246, 9.522], [6.062, 10.117, 6.449], [10.09, 9.16, 5.038], [4.476, 7.892, 16.038], [6.029, 2.026, 8.565], [4.391, 9.494, 16.173], [9.2, 10.286, 5.814], [0.972, 9.396, 9.207], [1.496, 3.752, 9.081], [1.176, 9.321, 10.787], [9.614, 5.577, 7.476], [9.212, 0.822, 11.436], [4.33, 2.868, 11.855], [9.746, 2.449, 9.388], [6.267, 6.156, 8.004], [2.659, 5.518, 10.46], [4.55, 5.86, 6.094], [2.267, 10.413, 11.355], [10.116, 6.56, 5.107], [7.469, 5.895, 5.788], [5.995, 3.833, 6.565], [8.076, 2.392, 7.023], [5.93, 0.509, 9.236], [7.308, 10.282, 12.973], [9.087, 5.544, 5.899], [9.216, 2.32, 10.901], [3.85, 4.76, 8.266], [4.679, 7.205, 18.682], [1.945, 7.918, 11.074], [7.048, 5.408, 10.286], [1.398, 6.418, 10.869], [6.465, 2.39, 7.047], [7.745, 2.998, 11.016], [0.312, 6.428, 9.667], [7.578, 6.754, 13.242], [6.593, 4.275, 20.037], [8.942, 6.21, 16.432], [4.621, 0.471, 21.76], [8.113, 1.733, 23.339], [10.201, 7.978, 16.472], [0.856, 5.281, 19.104], [0.787, 1.444, 18.357], [6.359, 2.884, 23.768], [3.217, 5.335, 17.476], [6.5, 8.398, 18.453], [9.859, 4.319, 22.237], [0.306, 5.412, 17.168], [4.62, 5.721, 21.755], [9.866, 0.442, 23.713], [1.11, 0.476, 21.756], [4.615, 6.98, 23.336], [10.19, 9.146, 11.367], [1.549, 7.255, 19.174], [9.869, 8.134, 23.766], [8.116, 8.449, 21.953], [4.618, 8.448, 21.948], [5.334, 3.964, 17.287], [10.102, 3.345, 11.838], [4.614, 1.733, 23.339], [8.308, 9.303, 18.233], [3.399, 7.133, 20.037], [8.034, 4.525, 17.824], [3.464, 3.473, 18.315], [6.308, 9.99, 20.002], [1.111, 1.734, 23.338], [9.438, 6.73, 18.656], [1.11, 3.2, 21.946], [1.112, 6.984, 23.333], [5.022, 2.309, 19.169], [5.418, 10.197, 15.164], [0.968, 3.907, 16.003], [6.37, 0.443, 23.711], [4.613, 3.195, 21.944], [2.863, 5.691, 23.698], [9.866, 9.571, 22.24], [8.109, 5.726, 21.756], [2.862, 4.314, 22.234], [8.111, 3.2, 21.948], [1.105, 5.724, 21.753], [9.82, 1.581, 19.539], [2.824, 4.813, 19.964], [2.21, 4.962, 14.795], [4.903, 6.121, 16.754], [3.217, 9.23, 20.101], [2.863, 8.131, 23.764], [1.356, 3.446, 18.213], [8.299, 0.309, 19.631], [6.92, 6.797, 17.271], [6.364, 5.691, 23.712], [9.866, 9.513, 20.164], [6.363, 8.133, 23.77], [4.375, 0.354, 19.519], [6.369, 9.566, 22.242], [8.121, 0.476, 21.758], [10.363, 8.486, 18.571], [8.046, 5.719, 19.676], [6.362, 4.318, 22.239], [10.369, 2.077, 16.641], [9.861, 2.885, 23.766], [2.863, 0.442, 23.707], [8.115, 6.981, 23.34], [2.862, 2.883, 23.764], [4.895, 9.857, 17.744], [7.435, 1.604, 18.314], [1.116, 8.451, 21.942], [9.86, 5.692, 23.708], [2.866, 9.567, 22.239], [5.097, 7.08, 10.362], [4.948, 5.157, 14.996], [8.391, 2.43, 13.972], [1.584, 7.857, 14.495], [7.896, 5.129, 12.727], [2.829, 9.905, 15.941], [9.508, 3.763, 13.49], [6.736, 0.716, 14.372], [0.37, 2.777, 14.326], [4.168, 3.495, 14.838], [0.172, 10.404, 14.634], [4.516, 9.103, 11.981], [3.4, 3.326, 13.12], [9.745, 4.872, 15.078], [6.693, 3.266, 18.412], [2.127, 6.326, 13.61], [1.055, 9.187, 15.652], [2.977, 2.886, 16.268], [8.087, 0.549, 15.577], [7.916, 6.73, 14.812], [9.627, 1.407, 15.067], [5.563, 2.33, 14.678], [9.795, 4.618, 20.129], [2.739, 1.411, 18.932], [6.953, 7.319, 19.972], [8.269, 9.52, 11.365]]}, "run_times": ["melt and quench of 2 cells with the learned potential PET-MAD, 64 runs (170 atoms): 3,146 to 6,176 s each on 4 vCPUs (AMD EPYC, Intel Xeon).", "r²SCAN relaxation, 128 runs (170 atoms): 121 to 944 s each on 16 vCPUs (AMD EPYC, Intel Xeon).", "HSE06 single point, 4 runs (170 atoms): 525 to 1,645 s each on 16 vCPUs (AMD EPYC, Intel Xeon)."]}